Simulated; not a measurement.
{"property": "adsorption energy", "adsorbate": "ZnMe2", "adsorbate_name": "dimethylzinc", "adsorbate_formula": "C2H6Zn", "surface": "bare monoclinic HfO₂(-111)", "series": ["Adsorption of ZnMe2 on bare oxides, changing the oxide", "Adsorption of ZnMe2 on monoclinic HfO₂(-111), changing how the surface is ended"], "definition": "The energy of the slab with one adsorbate, less those of the relaxed clean slab and the free adsorbate, so that a negative one means binding. It has no zero-point, thermal or spin–orbit term.", "method": "Plane-wave PAW DFT, with a dipole correction and Gaussian smearing of 0.01 eV, extrapolated to none. r²SCAN+rVV10 relaxed the slabs at a cutoff of 570 eV with the Γ point. rev-vdW-DF2, RPBE-D3, HSE06-D3 and ωB97M-V are self-consistent single points on those structures, at 510 eV (570 for ωB97M-V). D3 is the dftd3 library's, with zero damping for RPBE and Becke–Johnson damping for HSE06. The free adsorbate is in a box, at Γ, relaxed from a conformer that the learned potential OrbMol chose. The DFT code's cutoffs are the middle of a smooth edge, and its single points have its search for lower electronic states. The slab's runs have no spin, and that with the adsorbate was tested for a magnetic state.", "slab": "The slab was cut from the bulk crystal, with 3 trilayers, of which the lowest is held. Its back is bare and relaxed. Its cell has 72 O and 36 Hf, and one adsorbate on one side, which is 0.76 per nm².", "search": "The learned potential PET-MAD with D3 proposed poses from 80 starts and 48 further moves. DFT took a few steps in 10 trials, and went on to relax 5. The search was for the whole molecule, and didn't look for its reactions, whose products may lie much lower. Starts were put in contact, so a barrier may lie between the gas and a structure here.", "known_errors": "Against 25 measured energies of small molecules on bare MgO, TiO₂ and ZnO, r²SCAN+rVV10 passed our check. It missed them by 0.12 eV on average (20% of their mean), always binding too strongly, and changes between like cases by 0.08 eV (23%). The other methods' errors in the energies were 9% in rev-vdW-DF2, 17% in RPBE-D3, 24% in HSE06-D3 and 19% in ωB97M-V. None of those adsorbates had Zn, so this case counts as unchecked. In 76 adsorptions of molecules on silicon and, less often, its oxide and nitride, mostly weak ones, the mean differences from our values corrected to CCSD(T) were 8% (0.05 eV) for r²SCAN+rVV10, 10% for rev-vdW-DF2, 12% for ωB97M-V, 15% for RPBE-D3 and 17% for HSE06-D3. In 70 random cases, two searches that were at least as thorough as this one differed by over 0.05 eV in five (by up to 1.2 eV, or about 50%), and in a sixth only one of them found a minimum with the molecule whole. So a lower structure is missed in a few per cent or more. In 25 cases, 1.3 to 2 times the area moved the energy by 0.02 eV on average (1%), and 0.19 at most. In 27 cases on nine crystalline faces, a slab half as thick again moved it by 0.01 eV on average (1%) and 0.08 at most, but on rutile TiO₂(110) the thickness moved it by up to 0.3 eV (12%).", "adsorption_energy_eV": {"r²SCAN+rVV10": -1.27, "rev-vdW-DF2": -0.78, "RPBE-D3": -0.62, "HSE06-D3": -1.3, "ωB97M-V": -1.26}, "agreement": "The 5 functionals agree on the sign. They span 0.68 eV, or 54% of r²SCAN+rVV10's value.", "log10_of_the_desorption_rate_per_s": {"about": "Only an estimate, which takes the binding energy for the barrier. Its prefactor of 1e16 per second is assumed, and could be off by two or three powers of ten. Each 0.1 eV of error in the energy is about another, and r²SCAN+rVV10 mostly binds too strongly, so the true rate is probably higher, and may lie outside the range. A reaction may come first.", "150 °C": {"r²SCAN+rVV10": 1, "range_over_the_functionals": [1, 9]}, "300 °C": {"r²SCAN+rVV10": 5, "range_over_the_functionals": [5, 11]}}, "in_r²SCAN+rVV10": {"geometry": {"about": "A bond here is a distance within 0.4 Å of the sum of two covalent radii, or 0.3 Å with H.", "binding": "1 of its C is bonded to 1 Hf of the surface; its Zn is bonded to 2 O of the surface.", "bonds_to_the_surface": {"adsorbate C (which had bonds to 3 H and 1 Zn) to surface Hf (which had bonds to 6 O)": {"ang": [2.63], "bond_index_ICOBI": [0.33]}, "adsorbate Zn (which had bonds to 2 C) to surface O (which had bonds to 2 Hf)": {"ang": [2.1], "bond_index_ICOBI": [0.11]}, "adsorbate Zn (which had bonds to 2 C) to surface O (which had bonds to 3 Hf)": {"ang": [2.22], "bond_index_ICOBI": [0.06]}}, "height_of_its_lowest_Zn_over_the_outermost_O_ang": 1.23, "its_most_changed_bonds_free_and_adsorbed_ang": {"Zn–C": [[1.914, 2.042], [1.914, 1.961]]}, "angles_free_and_adsorbed_deg": {"at its bonded Zn": [[180.0], [146.4]]}, "largest_move_in_the_slab_but_for_H_ang": {"Hf": 0.12}, "shortest_distance_to_its_periodic_images_ang": 6.99}, "parts_of_the_energy_eV": {"straining_the_slab": 0.3, "straining_the_adsorbate": 0.58, "joining_the_two_in_those_shapes": -2.15}, "rVV10's_term_within_the_whole_eV": -0.4, "bader_charges_e": {"net_on_the_adsorbate's_atoms": 0.01, "at_its_closest_bonds_before_and_after": {"adsorbate C (which had bonds to 3 H and 1 Zn)": [-0.37, -0.5], "surface Hf (which had bonds to 6 O)": [2.69, 2.69], "surface O (which had bonds to 2 Hf)": [-1.25, -1.29], "adsorbate Zn (which had bonds to 2 C)": [0.8, 0.99]}}, "dipole_of_the_free_adsorbate_debye": 0.0, "shift_of_the_vacuum_level_on_adsorption_eV": -0.07, "other_relaxed_structures": [{"binding": "1 of its C is bonded to 1 Hf of the surface; its Zn is bonded to 2 O of the surface.", "closest_bonds": ["adsorbate C (which had bonds to 3 H and 1 Zn) to surface Hf (which had bonds to 6 O), 2.52 Å", "adsorbate Zn (which had bonds to 2 C) to surface O (which had bonds to 2 Hf), 2.05 Å"], "energy_from_the_same_zero_eV": -1.22}], "structure": {"about": "In Å, from the slab's nearest atom, with z along the outward normal.", "cell_ang": [[11.87, 0.0, 0.0], [-4.945, 11.033, 0.0], [0.0, 0.0, 30.0]], "adsorbate": ["Zn -1.48 -0.85 1.22", "C -2.20 1.00 1.70", "H -1.63 1.93 1.58", "H -2.10 0.78 2.77", "H -3.26 1.26 1.57", "C -1.28 -2.72 1.78", "H -0.24 -3.05 1.70", "H -1.56 -2.77 2.83", "H -1.90 -3.51 1.33"], "nearest_atoms_of_the_slab": ["O 0.00 0.00 0.00", "O -2.71 -0.97 -0.62", "O -3.34 -4.55 -0.46", "Hf -2.14 -3.00 -1.14", "O -2.67 2.93 -0.51", "Hf -1.54 1.05 -0.85", "O -0.90 -4.74 -0.97", "O -0.23 2.65 -0.89", "O -0.12 -2.41 -1.23", "Hf 1.00 -4.18 -1.47", "Hf -2.19 -6.41 -0.91", "O -5.72 1.27 -1.17", "Hf -4.54 2.96 -1.46", "O -3.36 1.07 -2.13", "Hf 1.08 -0.75 -1.49", "Hf -1.48 4.44 -1.19", "Hf -4.60 -0.51 -1.46", "O -5.61 3.75 -0.02"]}}, "orbital_levels_from_the_vacuum_eV": {"about": "A thin slab's edges differ from a thick crystal's, and may be those of either face. An empty level within 1.2 eV of the vacuum is left out.", "r²SCAN+rVV10": {"clean_slab_over_the_whole_zone": {"highest_filled": -6.84, "lowest_empty": -2.36}, "free_adsorbate": {"highest_filled": -6.28}, "clean_slab_on_the_mesh": {"highest_filled": -6.86, "lowest_empty": -2.3}, "with_the_adsorbate_on_the_mesh": {"highest_filled": -6.28, "lowest_empty": -2.25, "shares_of_those_on_the_adsorbate": [0.65, 0.0]}}, "HSE06": {"clean_slab_over_the_whole_zone": {"highest_filled": -7.52, "lowest_empty": -1.91}, "free_adsorbate": {"highest_filled": -6.83}, "with_the_adsorbate_on_the_mesh": {"highest_filled": -6.9, "lowest_empty": -1.81, "shares_of_those_on_the_adsorbate": [0.69, 0.02]}}}, "runs_below": "They are those on the slab with its adsorbate, and any that ran out of memory. The references' had like inputs, and are left out with their warnings. The first steps were stopped after six on purpose, which the DFT code can call a failure.", "run_times": ["search for poses with the learned potential PET-MAD-S 1.6.0 and D3 (117 atoms): 1,474 s on 16 vCPUs (Intel Xeon).", "r²SCAN+rVV10 first steps from several poses in the DFT code, 3 runs (117 atoms): 597 to 1,155 s each on 8 vCPUs (Intel Xeon).", "r²SCAN+rVV10 relaxation, 5 runs (117 atoms): 240 to 595 s each on 8 vCPUs (AMD EPYC, Intel Xeon).", "run in the DFT code that needed more memory, 3 runs: 347 to 1,085 s each on 8 vCPUs (AMD EPYC, Intel Xeon).", "r²SCAN+rVV10 single point, 2 runs (117 atoms): 206 to 284 s each on 16 vCPUs (AMD EPYC).", "rev-vdW-DF2 and RPBE single points (117 atoms): 128 s on 8 vCPUs (Intel Xeon).", "HSE06 single point (117 atoms): 787 s on 8 vCPUs (AMD EPYC).", "ωB97M-V single point (117 atoms): 1,683 s on 16 vCPUs (Intel Xeon)."]}